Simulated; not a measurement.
{"formula": "Y2Ni", "space_group": "C2/m", "property": "magnetic moments under pressure", "method": {"name": "r²SCAN, from cells of slightly less and more volume with the shape and atoms relaxed, at 0 K", "program": "dft", "known_error": "In our tests of r²SCAN on three strongly magnetic metals, the net moment's fall with pressure was within 12% of the measured one in two of them, but three times too small in YFe₂, and in 29 crystals whose d ln m/d ln V was 1 or more, another meta-GGA found no magnetic order in half, and typically differed by a factor of two in the rest."}, "caution": "The crystal's structure or ground state is in some doubt; see the notes after the results.", "values": {"log_moment_slope_with_log_volume": -2.43, "hydrostatic_bulk_modulus_GPa": 51.7}, "structure": {"cell": {"a": 12.469, "b": 3.65, "c": 7.994, "beta": 125.99}, "sites": [["Y", "4i", 0.0872, 0, 0.3921], ["Y", "4i", 0.3331, 0, 0.926], ["Ni", "4i", 0.3782, 0, 0.3152]], "relaxed_in": "r²SCAN", "starting_structure": "a calculated one from the Alexandria database"}, "ground_state": {"method": "r²SCAN", "program": "dft", "energy_above_hull_meV_per_atom": 6, "magnetic_order": "ferromagnetic", "kind_of_order_is_decided_in_this_method": false}, "notes_on_the_results": {"notes": ["With 2% less and more volume (steps of 0.02 in ln V), and the shape and atoms relaxed, in the same magnetic order, the pressure changes by +1.09 and −0.98 GPa, which is a bulk modulus of 51.7 GPa. Each 1% of volume changes a by 0.51%, b by 0.15% and c by 0.43%, and the angles too.", "The integral of the spin density's size, which is 0.22 μB per atom, changes by +4.33% when squeezed and by −5.40% when stretched, so d ln m/d ln V is −2.43. The net moment changes by +0.027 and −0.041 μB per formula unit.", "The remaining notes are on the crystal's structure and ground state.", "Only estimates put some other structures of this formula higher, so one may still be lower. They rest partly on a stored DFT result in the DFT code's r²SCAN, and partly on a structure that a learned potential relaxed, and DFT didn't.", "The magnetic order is undecided, since a rougher run with opposed spins, which are slight within the atomic spheres, ended near or below parallel spins and wasn't followed up. DFT often gives a metal weak moments that the real one lacks, so this one's may not be real."]}, "run_times": {"this_property": ["r²SCAN relaxation in a fixed cell, 9 runs (6 atoms, 640 k-points, spin-polarised): from 32 s (2 steps) to 62 s (4 steps) on 16 vCPUs (AMD EPYC), summing to 6.6 min."]}}